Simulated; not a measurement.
{"formula": "Ba2Y(BO3)2Cl", "space_group": "P2_1/m", "property": "phonon spectrum", "method": {"name": "harmonic phonons by finite displacements in r²SCAN", "program": "The DFT code for the forces and phonopy 4.13 for the interpolation, with our own scripts for the force constants and sums", "known_error": "In our tests of r²SCAN on insulators without moments, the highest optical frequency at Γ, without any longitudinal shift, was typically 1.3% from the measured one (91 crystals) and the entropy at 298 K 1.2% (62), with nine in ten within about 6 and 4%, but one soft polar mode was 30% too low."}, "notes": ["The force constants are from frozen waves at 8 distinct wavevectors, on a superlattice that is at least 10 Å across.", "The LO–TO splitting is from Born charges and ε∞ found by perturbation theory with r²SCAN.", "The optical frequencies at Γ are without the shift of the longitudinal modes.", "The sums over the modes are given whether or not the crystal survives to each temperature, and leave out anharmonicity and thermal expansion.", "An instability between the calculated wavevectors could be missed, as could a weak one to a uniform strain.", "The Debye temperature is that of a Debye spectrum with the same mean frequency, and can lie far from the usual one, which rests on the sound waves.", "The dispersion's lines are in the reciprocal axes of the conventional cell, and run from Γ up to the wave that doubles the primitive cell. A point with * is interpolated, which is least sure for the lowest branches, and can make a real mode imaginary. At ζ = 0 the longitudinal modes have their shift for that direction.", "Wavevectors q are in the reciprocal axes of the conventional cell.", "The remaining notes are on the crystal's structure and ground state.", "The gap in r²SCAN is typically 20 to 30% too narrow, by our tests."], "values": {"has_imaginary_modes": false, "highest_frequency_cm-1": 1422, "optical_frequencies_at_gamma_cm-1": [53, 55, 56, 62, 72, 82, 82, 83, 89, 100, 101, 108, 109, 114, 123, 127, 145, 145, 150, 156, 156, 162, 178, 178, 182, 188, 201, 203, 207, 208, 228, 242, 243, 247, 248, 265, 271, 272, 275, 313, 319, 323, 333, 349, 355, 562, 583, 583, 591, 596, 601, 643, 658, 747, 747, 757, 760, 943, 945, 958, 966, 1183, 1203, 1212, 1217, 1268, 1283, 1341, 1349], "highest_longitudinal_frequency_at_gamma_cm-1": 1399, "frequencies_at_zone_boundary_cm-1": {"q = (0, 0, 1/2)": [30, 34, 34, 40, 57, 61, 63, 69, 82, 82, 90, 91, 91, 97, 101, 112, 115, 122, 132, 145, 152, 154, 156, 163, 163, 176, 178, 182, 191, 202, 206, 207, 213, 228, 242, 245, 246, 260, 265, 271, 273, 288, 313, 322, 333, 337, 355, 389, 562, 583, 584, 591, 595, 602, 643, 657, 747, 756, 762, 762, 944, 945, 958, 966, 1183, 1203, 1212, 1217, 1283, 1292, 1342, 1349], "q = (0, 1/2, 0)": [47, 47, 63, 63, 70, 70, 84, 84, 86, 86, 94, 94, 104, 104, 114, 114, 125, 125, 132, 132, 148, 148, 161, 161, 180, 180, 192, 192, 196, 196, 218, 218, 226, 226, 255, 255, 259, 259, 278, 278, 285, 285, 308, 308, 314, 314, 365, 365, 585, 585, 595, 595, 601, 601, 646, 646, 745, 745, 753, 753, 937, 937, 954, 954, 1222, 1222, 1257, 1257, 1281, 1281, 1337, 1337], "q = (1/2, 0, 0)": [48, 49, 63, 64, 70, 70, 71, 76, 79, 90, 93, 102, 104, 107, 110, 115, 124, 126, 132, 141, 147, 165, 167, 168, 174, 177, 179, 184, 198, 204, 205, 212, 223, 231, 244, 246, 249, 251, 267, 271, 272, 284, 314, 315, 319, 331, 353, 387, 575, 578, 583, 585, 597, 605, 632, 644, 745, 747, 758, 759, 944, 944, 961, 969, 1183, 1200, 1213, 1218, 1283, 1285, 1350, 1420], "q = (1/2, 0, 1/2)": [48, 56, 62, 65, 68, 70, 72, 75, 77, 90, 92, 99, 101, 108, 114, 115, 123, 127, 129, 140, 150, 164, 166, 166, 177, 180, 180, 185, 202, 204, 205, 211, 224, 229, 238, 246, 250, 250, 251, 267, 273, 300, 314, 315, 317, 335, 354, 387, 575, 578, 583, 585, 599, 603, 632, 644, 745, 748, 757, 760, 943, 945, 961, 969, 1183, 1200, 1213, 1218, 1277, 1289, 1347, 1422], "q = (0, 1/2, 1/2)": [53, 53, 63, 63, 69, 69, 78, 78, 90, 90, 94, 94, 102, 102, 115, 115, 126, 126, 132, 132, 149, 149, 157, 157, 183, 183, 193, 193, 196, 196, 217, 217, 228, 228, 255, 255, 258, 258, 277, 277, 286, 286, 308, 308, 313, 313, 365, 365, 585, 585, 596, 596, 601, 601, 647, 647, 745, 745, 753, 753, 937, 937, 954, 954, 1224, 1224, 1255, 1255, 1281, 1281, 1337, 1337], "q = (1/2, 1/2, 0)": [56, 56, 71, 71, 78, 78, 83, 83, 87, 87, 99, 99, 114, 114, 122, 122, 127, 127, 138, 138, 162, 162, 165, 165, 183, 183, 187, 187, 208, 208, 224, 224, 227, 227, 246, 246, 261, 261, 278, 278, 285, 285, 306, 306, 314, 314, 372, 372, 584, 584, 599, 599, 601, 601, 627, 627, 744, 744, 754, 754, 937, 937, 957, 957, 1220, 1220, 1247, 1247, 1266, 1266, 1373, 1373], "q = (1/2, 1/2, 1/2)": [66, 66, 69, 69, 75, 75, 80, 80, 86, 86, 98, 98, 111, 111, 116, 116, 134, 134, 141, 141, 159, 159, 167, 167, 186, 186, 189, 189, 206, 206, 225, 225, 227, 227, 244, 244, 264, 264, 275, 275, 285, 285, 305, 305, 313, 313, 372, 372, 584, 584, 597, 597, 602, 602, 627, 627, 744, 744, 754, 754, 937, 937, 957, 957, 1219, 1219, 1248, 1248, 1265, 1265, 1373, 1373]}, "dispersion_cm-1": {"(ζ, 0, 0)": {"ζ = 0": [0, 0, 0, 54, 55, 56, 62, 72, 82, 82, 83, 89, 100, 101, 109, 110, 114, 123, 128, 145, 146, 150, 156, 162, 174, 178, 178, 184, 188, 201, 203, 208, 214, 228, 243, 247, 248, 254, 265, 271, 272, 309, 313, 323, 333, 338, 355, 380, 562, 583, 583, 591, 596, 603, 643, 659, 747, 750, 759, 760, 943, 945, 958, 966, 1183, 1203, 1212, 1217, 1283, 1290, 1341, 1393], "ζ = 1/4*": [31, 34, 54, 57, 64, 66, 72, 75, 80, 87, 92, 96, 99, 100, 105, 115, 123, 125, 136, 142, 145, 160, 160, 163, 169, 175, 175, 186, 192, 202, 204, 212, 218, 234, 237, 243, 251, 252, 268, 268, 274, 301, 313, 319, 321, 336, 349, 389, 567, 582, 583, 588, 597, 604, 637, 652, 746, 748, 758, 760, 943, 945, 959, 968, 1183, 1202, 1212, 1218, 1279, 1290, 1346, 1408], "ζ = 1/2": [48, 49, 63, 64, 70, 70, 71, 76, 79, 90, 93, 102, 104, 107, 110, 115, 124, 126, 132, 141, 147, 165, 167, 168, 174, 177, 179, 184, 198, 204, 205, 212, 223, 231, 244, 246, 249, 251, 267, 271, 272, 284, 314, 315, 319, 331, 353, 387, 575, 578, 583, 585, 597, 605, 632, 644, 745, 747, 758, 759, 944, 944, 961, 969, 1183, 1200, 1213, 1218, 1283, 1285, 1350, 1420]}, "(0, ζ, 0)": {"ζ = 0": [0, 0, 0, 53, 55, 56, 62, 72, 82, 82, 83, 100, 101, 104, 108, 114, 123, 123, 127, 145, 145, 151, 156, 156, 162, 178, 178, 182, 190, 201, 203, 207, 208, 228, 242, 247, 248, 265, 269, 271, 275, 275, 319, 323, 333, 349, 355, 379, 563, 583, 584, 591, 596, 601, 643, 658, 747, 747, 757, 760, 943, 945, 958, 966, 1202, 1203, 1217, 1268, 1283, 1287, 1341, 1349], "ζ = 1/4*": [29, 51, 53, 57, 60, 67, 71, 80, 81, 86, 92, 95, 96, 110, 111, 118, 124, 131, 133, 137, 141, 154, 156, 164, 170, 173, 182, 191, 198, 200, 203, 211, 218, 229, 242, 251, 256, 258, 273, 275, 282, 295, 308, 314, 319, 333, 347, 380, 572, 590, 592, 593, 596, 598, 643, 652, 746, 746, 755, 756, 940, 940, 955, 960, 1212, 1215, 1239, 1266, 1269, 1294, 1337, 1344], "ζ = 1/2": [47, 47, 63, 63, 70, 70, 84, 84, 86, 86, 94, 94, 104, 104, 114, 114, 125, 125, 132, 132, 148, 148, 161, 161, 180, 180, 192, 192, 196, 196, 218, 218, 226, 226, 255, 255, 259, 259, 278, 278, 285, 285, 308, 308, 314, 314, 365, 365, 585, 585, 595, 595, 601, 601, 646, 646, 745, 745, 753, 753, 937, 937, 954, 954, 1222, 1222, 1257, 1257, 1281, 1281, 1337, 1337]}, "(0, 0, ζ)": {"ζ = 0": [0, 0, 0, 55, 55, 56, 62, 72, 82, 83, 89, 93, 100, 101, 109, 109, 114, 123, 129, 145, 150, 156, 156, 162, 165, 178, 178, 183, 188, 201, 203, 208, 212, 228, 243, 247, 248, 256, 265, 271, 272, 290, 313, 323, 333, 338, 355, 389, 562, 583, 583, 591, 596, 602, 643, 658, 747, 757, 760, 763, 943, 945, 958, 966, 1183, 1203, 1212, 1217, 1283, 1292, 1341, 1349], "ζ = 1/4*": [18, 18, 32, 48, 48, 60, 65, 76, 80, 82, 90, 91, 97, 99, 104, 110, 116, 123, 130, 145, 151, 156, 156, 161, 165, 177, 178, 183, 189, 201, 205, 207, 213, 228, 243, 246, 247, 258, 265, 271, 273, 289, 313, 323, 333, 337, 355, 389, 562, 583, 583, 591, 595, 602, 643, 657, 747, 756, 761, 763, 943, 945, 958, 966, 1183, 1203, 1212, 1217, 1283, 1292, 1341, 1349], "ζ = 1/2": [30, 34, 34, 40, 57, 61, 63, 69, 82, 82, 90, 91, 91, 97, 101, 112, 115, 122, 132, 145, 152, 154, 156, 163, 163, 176, 178, 182, 191, 202, 206, 207, 213, 228, 242, 245, 246, 260, 265, 271, 273, 288, 313, 322, 333, 337, 355, 389, 562, 583, 584, 591, 595, 602, 643, 657, 747, 756, 762, 762, 944, 945, 958, 966, 1183, 1203, 1212, 1217, 1283, 1292, 1342, 1349]}}, "density_of_states": {"bin_width_cm-1": 100, "percent_of_modes": [17, 23, 18, 9, 0, 7, 4, 6, 0, 6, 0, 0, 8, 2, 0]}, "mean_frequency_cm-1": 422, "mean_frequency_by_element_cm-1": {"Ba": 95, "Y": 198, "B": 900, "O": 459, "Cl": 123}, "debye_temperature_of_the_mean_frequency_K": 810, "widest_gap_cm-1": 214, "branch_groups": [{"branches": 48, "range_cm-1": [0, 401], "kinetic_energy_percent": {"O": 45, "Ba": 25, "Cl": 12, "Y": 12}}, {"branches": 6, "range_cm-1": [562, 605], "kinetic_energy_percent": {"O": 90}}, {"branches": 2, "range_cm-1": [627, 659], "kinetic_energy_percent": {"O": 90}}, {"branches": 4, "range_cm-1": [744, 767], "kinetic_energy_percent": {"B": 78, "O": 22}}, {"branches": 2, "range_cm-1": [937, 945], "kinetic_energy_percent": {"O": 100}}, {"branches": 2, "range_cm-1": [954, 969], "kinetic_energy_percent": {"O": 99}}, {"branches": 6, "range_cm-1": [1183, 1309], "kinetic_energy_percent": {"B": 74, "O": 26}}, {"branches": 2, "range_cm-1": [1335, 1422], "kinetic_energy_percent": {"B": 72, "O": 28}}], "zero_point_energy_meV_per_atom": 78.5, "vibrational_free_energy_meV_per_atom": {"50 K": 78, "100 K": 75, "200 K": 63, "298 K": 43, "600 K": -53, "1000 K": -233}, "vibrational_entropy_J_per_K_mol_atoms": {"50 K": 2.5, "100 K": 7.6, "200 K": 16.4, "298 K": 23.0, "600 K": 37.1, "1000 K": 48.8}, "isochoric_heat_capacity_J_per_K_mol_atoms": {"50 K": 4.8, "100 K": 10.1, "200 K": 15.2, "298 K": 17.9, "600 K": 22.0, "1000 K": 23.7}, "isochoric_specific_heat_at_298_K_J_per_g_K": 0.416, "mean_on_site_force_constant_N_per_m": {"Ba": 92, "Y": 250, "B": 620, "O": 300, "Cl": 36}, "rms_displacement_along_one_axis_at_298_K_Å": {"Ba": 0.099, "Y": 0.073, "B": 0.084, "O": 0.105, "Cl": 0.143}, "rms_displacement_along_one_axis_at_0_K_Å": {"Ba": 0.039, "Y": 0.035, "B": 0.053, "O": 0.062, "Cl": 0.066}, "rms_displacement_by_axis_at_298_K_Å": {"Ba": {"a": 0.095, "b": 0.099, "c": 0.101}, "Y": {"a": 0.069, "b": 0.067, "c": 0.082}, "B": {"a": 0.079, "b": 0.083, "c": 0.088}, "O": {"a": 0.096, "b": 0.097, "c": 0.116}, "Cl": {"a": 0.111, "b": 0.147, "c": 0.168}}}, "structure": {"cell": {"a": 6.436, "b": 5.308, "c": 11.31, "beta": 96.08}, "sites": [["Ba", "2e", 0.0923, 0.25, 0.2061], ["Ba", "2e", 0.3428, 0.25, 0.5751], ["Y", "2e", 0.3471, 0.25, 0.9131], ["B", "2e", 0.6237, 0.25, 0.2746], ["B", "2e", 0.7895, 0.25, 0.9269], ["O", "2e", 0.4758, 0.25, 0.3535], ["O", "2e", 0.9924, 0.25, 0.9059], ["O", "4f", 0.2913, 0.5278, 0.7624], ["O", "4f", 0.3247, 0.5303, 0.0656], ["Cl", "2e", 0.8509, 0.25, 0.5862]], "relaxed_in": "r²SCAN", "starting_structure": "a calculated one from the Materials Project"}, "ground_state": {"method": "r²SCAN", "program": "dft", "energy_above_hull_meV_per_atom": 0, "magnetic_order": "none"}, "notes_on_the_results": {"notes": ["The zone's boundary is listed only where a wave doubles the cell. The softest mode there has 53% of its kinetic energy on Ba, 23% on Y and 20% on O, and moves the atoms mostly along b."]}, "run_times": {"this_property": ["r²SCAN single point, 45 runs (24 atoms, 32 k-points): 25 to 39 s each on 4 vCPUs (AMD EPYC), summing to 23 min.", "r²SCAN single point, 138 runs (48 atoms, 16 k-points): 13 to 22 s each on 16 vCPUs (AMD EPYC), summing to 39 min.", "r²SCAN DFPT permittivity and Born charges with their ground state (24 atoms, 24 k-points, further k-points of its own for the field's response): 22 s on 16 vCPUs (AMD EPYC).", "phonopy, phonon spectrum and thermal properties from given force constants (24 atoms): 7 s on 4 vCPUs (AMD EPYC).", "phonopy, phonon density of states from given force constants (24 atoms): 4 s on 4 vCPUs (AMD EPYC).", "phonopy, phonon dispersion from given force constants (24 atoms): 2 s on 4 vCPUs (AMD EPYC).", "Together these used 12 vCPU-hours."]}}